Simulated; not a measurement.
{"formula": "Y6SeO12", "space_group": "R-3", "property": "point defect", "of": {"defect": "La on Y's site"}, "method": {"name": "HSE06 supercell at one k-point, with the atoms held where r²SCAN left them after a search in PBEsol, and corrected for its size", "program": "VASP 6.6.1, with our DFT code for the band gap and the permittivities, and pydefect 0.10.1 for the correction"}, "notes": ["Charges from +2 to −4 were calculated, in a supercell of 76 atoms whose images lie 9.7 Å apart. There, at one mean-value k-point, away from Γ, VASP relaxed 25 defect structures with PBEsol, and then, with r²SCAN, the best at each charge that the defect held. A relaxation stops, often at its first step in the second functional, once it is predicted to gain under 4 meV more in the first or 8 meV in the second, and that gain is counted. One that runs out of steps may have up to 50 meV left. The size correction (after Kumagai and Oba) uses a static permittivity of 14.3 to 15.6 by axis.", "An electron that might trap itself beside it wasn't sought.", "The remaining notes are on the crystal's structure and ground state.", "The gap in r²SCAN is typically 20 to 30% too narrow, by our tests."], "caution": "Some of these results are doubtful; see the notes after them.", "values": {"stable_charges": null, "transition_levels": null}, "structure": {"cell": {"a": 9.664, "c": 9.29}, "sites": [["Y", "18f", 0.045, 0.2554, 0.6456], ["Se", "3a", 0, 0, 0], ["O", "18f", 0.0337, 0.2266, 0.4033], ["O", "18f", 0.0436, 0.1772, 0.8925]], "relaxed_in": "r²SCAN", "starting_structure": "a guess, made by putting other elements into another crystal's structure, and relaxing or resizing it with learned potentials"}, "ground_state": {"method": "r²SCAN", "program": "our DFT code", "energy_above_hull_meV_per_atom": 8, "magnetic_order": "none"}, "notes_on_the_results": {"notes": ["VASP then ran HSE06 on seven of the defect's structures and on the perfect cell, with the atoms held. Those are the states that were stable in r²SCAN or might become so, with any other spin that lay lowest in PBEsol but that neither of the two could hold, and the hybrid hasn't tested any other charge. The valence-band top is the perfect cell's highest level, moved by r²SCAN's step from its k-point to the true top, and the gap of 3.9 eV is HSE06's by our DFT code.", "Its levels in HSE06 aren't settled, since the study in r²SCAN, with self-interaction taken out, traps a hole on it, and the hybrid binds it less than that study does, and by under 0.6 eV if at all, on a structure from that study.", "Counting from the valence-band top, the study from r²SCAN's energies, in the same gap, has (+1/0) at 0.86 eV; (0/−4) at 2.68 eV. That study's energy at a charge of +1 isn't plain r²SCAN's, whose self-interaction tends to spread a carrier. The trapped hole's energy is taken from its orbital, as calculated in the same structure without that carrier. Not all of that study's levels are settled.", "These further numbers aren't settled. By HSE06's own states, at +2, +1, 0, −1, −2, −3 and −4, (+2/+1) lies 0.27 eV above the valence-band top, (+1/0) lies 0.50 eV above the valence-band top and (0/−4) lies 1.25 eV below the conduction-band bottom."], "on_the_method": {"known_error": "This sort of defect wasn't checked systematically, but donors' levels deeper than 0.1 eV were 0.3 eV from measured ones on average, and anion vacancies' 0.5 eV."}}, "run_times": {"this_property": ["Our DFT code, r²SCAN single point (19 atoms, 54 k-points): 7 s on 4 vCPUs (Intel Xeon).", "Our DFT code, HSE06 single point with band energies (19 atoms, 54 k-points, bands at 1 k-point): 68 s on 16 vCPUs (Intel Xeon).", "Our DFT code, r²SCAN single point with band energies (19 atoms, 100 k-points, bands at 4 k-points): 12 s on 4 vCPUs (Intel Xeon).", "Our DFT code, r²SCAN DFPT Γ-point phonons, permittivity and Born charges with their ground state (19 atoms, 81 k-points, further k-points of its own for the field's response): 54 s on 16 vCPUs (AMD EPYC).", "pydefect, finite-size charge corrections, 41 runs: 2 to 7 s each on 4 vCPUs, summing to 2.2 min.", "Its runs, timed or not, include those on the perfect crystal, and the semilocal search for the defect's structures."]}}